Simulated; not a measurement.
{"formula": "Na2PSeS2", "space_group": "C2/m", "property": "effective masses", "method": {"name": "r²SCAN without spin–orbit coupling or phonons, as the bare bands' conductivity masses, averaged over each edge's carriers at 300 K", "program": "The DFT code and BoltzTraP2 26.3.1", "known_error": "In our tests against HSE06 with spin–orbit coupling, r²SCAN's mean masses were 8% off for the electrons of 12 semiconductors and 13% off for the holes of nine, which were mostly too light."}, "notes": ["A carrier's mass is the harmonic mean over directions.", "The distance to the next band is the least at one k-point, among the states within 0.1 eV of the edge.", "Coordinates of k are in the reciprocal axes of the conventional cell.", "The remaining notes are on the crystal's structure and ground state.", "The gap in r²SCAN is typically 20 to 30% too narrow, by our tests."], "structure": {"cell": {"a": 6.891, "b": 11.255, "c": 7.554, "beta": 105.17}, "sites": [["Na", "4g", 0, 0.1651, 0], ["Na", "4h", 0, 0.3048, 0.5], ["P", "4i", 0.4468, 0, 0.8432], ["Se", "4i", 0.2808, 0, 0.2553], ["S", "8j", 0.2155, 0.3487, 0.2259]], "relaxed_in": "r²SCAN", "starting_structure": "a calculated one, made by putting other elements into a structure from the Materials Project or the Crystallography Open Database and relaxing it with the learned potential PET-OMat"}, "values": {"electron_mass_mₑ": 0.66, "electron_masses_by_direction_mₑ": {"along b": 0.51, "at 6° from [101]": 0.55, "along [10−1]": 1.3}, "electron_density_of_states_mass_mₑ": 0.67, "effective_density_of_conduction_states_at_300_K_per_cm3": 1.4e+19, "conduction_bottom_at": "zone-boundary point k = (0, 0, 0.5)", "distance_to_the_next_conduction_band_eV": 0.71, "hole_mass_mₑ": 1.8, "hole_masses_by_direction_mₑ": {"along b": 0.78, "at 5° from a": 3.0, "at 5° from the normal to the ab plane": 12}, "hole_density_of_states_mass_mₑ": 4.2, "effective_density_of_valence_states_at_300_K_per_cm3": 2.1e+20, "valence_top_at": "near k = (0.26, 1, −0.15)", "distance_to_the_next_valence_band_eV": 0.07}, "ground_state": {"method": "r²SCAN", "program": "dft", "energy_above_hull_meV_per_atom": 0, "magnetic_order": "none"}, "run_times": {"this_property": ["r²SCAN single point with band energies, 5 runs (12 atoms, 30 k-points): from 8 s (bands at 60 k-points) to 22 s (bands at 320 k-points) on 16 vCPUs (Intel Xeon), summing to 77 s.", "r²SCAN single point with band energies (12 atoms, 30 k-points, bands at 1 k-point): 12 s on 4 vCPUs (Intel Xeon).", "BoltzTraP2, band interpolation and Boltzmann transport (12 atoms, 4 bands, 552 irreducible k-points): 4 s on 4 vCPUs (AMD EPYC).", "Together these used 22 vCPU-minutes."]}}